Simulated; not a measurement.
{"formula": "YZn3", "space_group": "Pnma", "property": "surface energy and work function", "of": {"face": "(0 0 1)", "termination": "Y, with Zn at 0.14 Å beneath it as cut"}, "method": {"name": "r²SCAN on a slab", "program": "dft", "known_error": "In our r²SCAN tests, work functions were 0.2 eV too low on average and up to 0.7 (37 faces of 16 crystals), and five elements' mean surface energies within 21% of measurement; compounds' are untested."}, "notes": ["The surface stress is rough: in our test on one face of a metal, it went from 0.8 to 1.9 N/m with the mesh and the thickness.", "The cut breaks 34.7 Y–Zn (2.98 to 3.41 Å) and 6.9 Zn–Zn (2.60 Å) bonds per nm², for the two new faces together.", "The slab is bare and stoichiometric. A learned potential (PET-OMat) chose its cut and starting positions, from which r²SCAN relaxed it. A reconstruction may have been missed, and no other thickness was tried."], "structure": {"cell": {"a": 6.644, "b": 4.338, "c": 10.009}, "sites": [["Y", "4c", 0.2202, 0.25, 0.1601], ["Zn", "4c", 0.0845, 0.25, 0.8541], ["Zn", "4c", 0.2761, 0.25, 0.4554], ["Zn", "4c", 0.4619, 0.25, 0.8931]], "relaxed_in": "r²SCAN", "starting_structure": "a measured one from the Crystallography Open Database", "slab": {"atoms": 32, "thickness_A": 20.0, "surface_cell": {"a": 4.34, "b": 6.64, "gamma": 90.0}}}, "values": {"surface_energy_J_per_m2": 1.27, "work_function_eV": 3.2, "tensile_surface_stress_averaged_over_directions_N_per_m": 0.5, "outer_atoms_move_out_from_slab_middle_A": {"Y": -0.06}}, "ground_state": {"method": "r²SCAN", "program": "dft", "energy_above_hull_meV_per_atom": 0, "magnetic_order": "none"}, "run_times": {"this_property": ["The learned potential PET-OMat, first guess at the structure, which DFT may not use (16 atoms): 11 s on 4 vCPUs (Intel Xeon).", "The learned potential PET-OMat, screening and relaxations of candidate slabs, 3 runs (at most 112 atoms): from 65 s (1 face) to 5.1 min (14 faces) on 16 vCPUs (AMD EPYC), summing to 7.4 min.", "r²SCAN relaxation in a fixed cell, 6 runs (cell with vacuum): from 26 s (32 atoms, 27 k-points, 5 steps) to 2.6 min (64 atoms, 20 k-points, 5 steps) on 16 vCPUs (AMD EPYC), summing to 5.9 min.", "r²SCAN single point, 10 runs: from 17 s (16 atoms, 819 k-points) to 2.1 min (64 atoms, 42 k-points, cell with vacuum) on 16 vCPUs (AMD EPYC), summing to 7.8 min.", "Together these used 5.6 vCPU-hours.", "These runs were for 6 cuts of its faces together."]}}